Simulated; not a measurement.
{"material": "amorphous SiO₂/largely crystalline HfO₂ with an oxide layer of 50% B and 50% V", "family": "dipole layers between amorphous silica and largely crystalline hafnia", "design": {"dopant": "B", "codopant": "V", "share": 50}, "added_cations_1e14_per_cm2": {"B": 3.63, "V": 3.63}, "method": "Learned potentials made this structure. NEP89 quenched the two films, and PET-MAD relaxed them, and then, with every mass set to 25 u, melted the middle of the stack at 5000 K, held it at 3200 K for 4.5 ps, cooled it to 1400 K in 9 ps and then to 100 K, and relaxed it. r²SCAN at 500 eV (PAW, Γ point, dipole correction) then relaxed it for up to 12 steps, towards 0.12 eV/Å. Atoms tagged 0 stayed where the potentials put them, and those tagged 2 moved as one body. The undoped stacks' and crystalline oxides' values were calculated beforehand in the DFT code, with the same PAW files. A threshold shift is the vacuum step of a blank, which is the same stack with a layer of HfO₂, less this stack's.", "check_against_measurements": "This method missed its check: for six elements, differences between mean shifts were 0.32 V off, where 0.25 was allowed and predicting no change gives 0.44. That supports a large change's direction, and not its size. The other quantities are unchecked. No measured shift was compared for B. No measured shift was compared for V.", "limits": "There is no silicon channel, gate metal or fixed charge, and the layer was put at the interface by hand. The potentials have no explicit long-range electrostatics. PET-MAD's energies favour large dipoles more than r²SCAN's do, so it probably exaggerates differences between layers. The slab's free faces can set its gap. The melt's height is fixed by an assumed volume for each oxide, which the added thickness mostly repeats.", "note": "This is one small glass. Its step scatters from glass to glass by 0.6 to 1.2 V, depending on the layer, so only the mean of many is a prediction. A state's shares are as the DFT code divides it among the atoms, and another division would give other shares.", "zero_of_the_shifts": "The blank only adds HfO₂ to HfO₂, which should shift nothing, yet its vacuum step lies 0.26 ± 0.05 V from that of the stack with no layer, for an unknown cause. So the zero of these shifts is unsure by about that much, and those from the blank were mostly more negative than the measured ones. This layer's mean shift is negative from the blank and positive from the stack with no layer, so the calculation doesn't show which way it moves a threshold.", "threshold_shift_of_all_cells_V": {"mean": -0.164, "standard_error": 0.074, "cells": 119, "mean_from_the_stack_with_no_layer": 0.111}, "r2SCAN": {"vacuum_step_hafnia_less_silica_eV": -1.647, "slab_gap_eV": 1.869, "highest_filled_state_shares": {"O": 0.93, "Si": 0.0, "Hf": 0.05, "V": 0.0, "B": 0.01}, "lowest_empty_state_shares": {"O": 0.24, "Si": 0.0, "Hf": 0.02, "V": 0.73, "B": 0.02}, "threshold_shift_V": -0.03, "largest_force_left_eV_per_angstrom": 0.377, "dopants": {"B": {"effective_coordination_number": 3.24, "oxygen_bond_angstrom": 1.391, "share_of_its_oxygens_on_Si": 0.0, "share_of_its_oxygens_on_Hf": 0.67}, "V": {"effective_coordination_number": 4.03, "oxygen_bond_angstrom": 1.721, "share_of_its_oxygens_on_Si": 0.0, "share_of_its_oxygens_on_Hf": 0.75}}, "Si_O_Si_bridges": 47, "oxygens_on_one_Si": 2, "O_O_bonds": 0}, "structure_from_the_learned_potentials": {"cell_angstrom": [10.5, 10.5, 29.0], "elements": "O O O O Si O O Si Si Si O O Si O O O O Si Si O O O O O Si Si O Si O O O O O Si Si Si O Si Si Si Si O O O O O O Si O O O O O O O O O O Si Si Si O O Si O O Si O O O Si O O O Hf O O Hf O O O Hf O O Hf O Hf Hf O O O O Hf Hf Hf O O O Hf Hf O O O O O O O Hf Hf Hf Hf O O Hf Hf O O O O Hf O O Hf Hf O Hf O Hf O O O Hf O O O O O O Hf O O O O O O O V B O O O B B O V V O V O O O O O O O O O B", "tags": "010010111110011101101110100110101000000001110010011010100001000001101110212112121222212221121112211222222211111112221111121121121212121222221211111111111111111111111111", "positions_angstrom": [[6.782, 2.084, 7.252], [9.686, 8.615, 10.203], [2.41, 1.189, 8.049], [6.141, 0.869, 5.012], [1.354, 6.557, 11.65], [6.708, 7.78, 6.28], [4.928, 8.065, 11.451], [9.329, 1.334, 11.592], [10.406, 5.356, 9.512], [6.415, 8.67, 11.547], [1.176, 10.432, 10.622], [4.824, 8.987, 5.133], [7.979, 6.825, 6.699], [5.124, 2.3, 11.709], [4.682, 5.996, 9.826], [1.023, 6.401, 10.069], [10.348, 5.186, 7.934], [2.348, 0.268, 9.482], [8.594, 7.549, 9.641], [9.706, 1.882, 7.654], [5.66, 7.501, 15.252], [7.424, 4.916, 14.618], [9.001, 6.017, 10.046], [5.014, 4.557, 7.449], [6.341, 1.321, 11.185], [10.426, 5.354, 6.318], [1.465, 5.712, 5.867], [0.855, 3.646, 11.63], [2.402, 9.263, 8.885], [2.702, 5.34, 8.144], [0.284, 3.905, 10.122], [10.083, 3.88, 5.762], [10.347, 2.475, 12.172], [9.359, 0.531, 8.489], [7.016, 2.098, 5.639], [4.957, 0.007, 5.74], [5.346, 5.989, 5.19], [6.513, 0.741, 8.109], [1.21, 9.049, 7.772], [5.143, 7.518, 5.8], [9.977, 2.309, 6.108], [7.198, 8.02, 10.285], [9.721, 10.353, 12.229], [0.797, 5.145, 12.34], [9.336, 6.486, 5.823], [7.905, 10.429, 8.127], [3.453, 1.008, 10.361], [2.366, 6.455, 7.017], [0.948, 1.643, 5.773], [6.243, 10.258, 11.517], [6.217, 1.34, 9.568], [7.331, 5.355, 6.888], [0.808, 8.052, 12.104], [8.602, 1.874, 5.299], [3.961, 3.527, 9.615], [1.222, 7.476, 7.563], [6.362, 3.542, 5.239], [3.753, 7.246, 6.663], [2.174, 0.802, 6.453], [4.47, 6.518, 11.365], [5.979, 4.816, 6.169], [10.334, 9.829, 8.048], [5.356, 10.391, 7.338], [4.13, 4.898, 8.765], [1.809, 9.721, 6.425], [2.936, 6.514, 11.842], [3.728, 2.532, 10.861], [3.577, 0.885, 5.633], [9.402, 1.079, 9.99], [2.406, 3.087, 11.662], [0.143, 9.335, 11.307], [8.545, 7.534, 8.018], [7.618, 5.556, 22.161], [2.436, 6.977, 20.35], [2.366, 6.676, 22.458], [4.042, 9.808, 19.104], [2.468, 0.227, 17.544], [9.368, 1.424, 22.459], [9.495, 6.943, 20.274], [7.616, 8.083, 21.969], [0.858, 8.1, 15.418], [4.116, 4.092, 23.558], [4.108, 2.835, 21.975], [5.867, 8.048, 23.921], [2.366, 1.427, 22.459], [1.759, 9.789, 19.669], [5.868, 6.674, 22.453], [4.116, 9.341, 23.556], [2.369, 5.242, 23.988], [0.973, 3.428, 16.588], [8.86, 5.171, 16.544], [0.613, 8.082, 21.972], [8.061, 8.521, 19.792], [5.913, 0.121, 18.594], [4.046, 2.684, 19.817], [5.87, 5.24, 23.982], [0.615, 2.833, 21.977], [6.159, 9.144, 19.924], [5.608, 5.697, 14.4], [5.868, 1.425, 22.458], [9.367, 2.797, 23.93], [2.364, 8.049, 23.927], [5.867, 10.489, 23.984], [2.368, 10.491, 23.986], [4.116, 0.31, 22.166], [7.616, 2.832, 21.974], [7.623, 7.037, 18.457], [9.292, 5.817, 18.34], [7.515, 2.734, 19.829], [0.502, 0.89, 19.865], [4.212, 7.89, 19.797], [7.352, 1.712, 18.062], [3.618, 1.325, 15.813], [0.616, 9.338, 23.556], [7.617, 9.337, 23.555], [9.368, 10.487, 23.986], [8.056, 4.518, 19.201], [10.018, 10.183, 16.754], [5.705, 6.63, 20.361], [6.936, 8.925, 14.765], [0.504, 4.863, 18.916], [7.618, 0.308, 22.168], [0.785, 8.014, 19.731], [6.168, 5.582, 18.644], [9.366, 8.046, 23.924], [3.496, 7.205, 16.388], [3.096, 4.029, 18.639], [7.618, 4.091, 23.554], [5.827, 1.463, 20.264], [9.366, 5.24, 23.984], [5.672, 3.896, 19.64], [0.618, 4.089, 23.561], [2.34, 1.704, 20.353], [5.866, 2.8, 23.926], [4.663, 6.843, 18.017], [0.618, 0.306, 22.166], [0.619, 5.555, 22.168], [2.366, 2.799, 23.931], [9.369, 6.674, 22.454], [4.108, 8.085, 21.972], [9.188, 1.663, 20.367], [4.116, 5.558, 22.167], [7.775, 1.795, 11.823], [3.862, 5.626, 15.273], [8.632, 8.14, 15.509], [9.821, 9.564, 19.926], [1.708, 4.532, 17.777], [0.081, 2.488, 17.053], [7.816, 9.851, 18.112], [0.34, 1.891, 18.236], [7.7, 0.302, 15.541], [3.414, 1.12, 17.172], [2.714, 9.711, 18.533], [10.318, 7.599, 17.905], [10.109, 8.47, 16.326], [4.339, 10.257, 15.373], [1.964, 5.972, 17.006], [8.52, 0.682, 16.906], [5.425, 9.881, 16.662], [5.306, 5.678, 12.464], [3.303, 8.933, 15.281], [4.34, 1.644, 18.056], [5.38, 10.243, 14.079], [2.542, 8.324, 18.102], [7.169, 8.309, 12.941], [9.42, 2.163, 16.405], [6.462, 4.997, 16.714], [7.64, 4.979, 15.956]]}, "structure_after_r2SCAN": {"cell_angstrom": [10.5, 10.5, 29.0], "elements": "O O O O Si O O Si Si Si O O Si O O O O Si Si O O O O O Si Si O Si O O O O O Si Si Si O Si Si Si Si O O O O O O Si O O O O O O O O O O Si Si Si O O Si O O Si O O O Si O O O Hf O O Hf O O O Hf O O Hf O Hf Hf O O O O Hf Hf Hf O O O Hf Hf O O O O O O O Hf Hf Hf Hf O O Hf Hf O O O O Hf O O Hf Hf O Hf O Hf O O O Hf O O O O O O Hf O O O O O O O V B O O O B B O V V O V O O O O O O O O O B", "tags": "010010111110011101101110100110101000000001110010011010100001000001101110212112121222212221121112211222222211111112221111121121121212121222221211111111111111111111111111", "positions_angstrom": [[6.782, 2.084, 7.252], [9.639, 8.618, 10.219], [2.41, 1.189, 8.049], [6.141, 0.869, 5.012], [1.332, 6.55, 11.646], [6.708, 7.78, 6.28], [5.098, 7.808, 11.708], [9.3, 1.313, 11.596], [10.363, 5.359, 9.513], [6.467, 8.615, 11.514], [1.162, 10.396, 10.6], [4.824, 8.987, 5.133], [7.979, 6.825, 6.699], [5.087, 2.245, 11.721], [4.67, 5.982, 9.846], [0.985, 6.397, 10.072], [10.348, 5.186, 7.934], [2.334, 0.26, 9.47], [8.56, 7.56, 9.627], [9.706, 1.882, 7.654], [6.048, 6.702, 14.908], [7.032, 3.944, 14.694], [8.958, 6.026, 10.047], [5.014, 4.557, 7.449], [6.287, 1.239, 11.204], [10.426, 5.354, 6.318], [1.465, 5.712, 5.867], [0.818, 3.638, 11.63], [2.416, 9.26, 8.872], [2.702, 5.34, 8.144], [0.238, 3.912, 10.132], [10.083, 3.88, 5.762], [10.296, 2.478, 12.173], [9.359, 0.531, 8.489], [7.016, 2.098, 5.639], [4.957, 0.007, 5.74], [5.346, 5.989, 5.19], [6.513, 0.741, 8.109], [1.21, 9.049, 7.772], [5.143, 7.518, 5.8], [9.977, 2.309, 6.108], [7.12, 8.068, 10.139], [9.737, 10.354, 12.238], [0.785, 5.138, 12.347], [9.336, 6.486, 5.823], [7.905, 10.429, 8.127], [3.422, 1.003, 10.36], [2.366, 6.455, 7.017], [0.948, 1.643, 5.773], [6.104, 10.178, 11.562], [6.192, 1.274, 9.587], [7.331, 5.355, 6.888], [0.776, 8.039, 12.11], [8.602, 1.874, 5.299], [3.955, 3.524, 9.621], [1.222, 7.476, 7.563], [6.362, 3.542, 5.239], [3.753, 7.246, 6.663], [2.174, 0.802, 6.453], [4.462, 6.354, 11.429], [5.979, 4.816, 6.169], [10.334, 9.829, 8.048], [5.356, 10.391, 7.338], [4.13, 4.898, 8.765], [1.809, 9.721, 6.425], [2.915, 6.537, 11.821], [3.704, 2.523, 10.857], [3.577, 0.885, 5.633], [9.397, 1.077, 9.994], [2.37, 3.079, 11.646], [0.122, 9.324, 11.305], [8.545, 7.534, 8.018], [7.236, 4.717, 22.31], [2.037, 6.156, 20.513], [1.984, 5.836, 22.607], [3.642, 8.998, 19.309], [2.195, -0.679, 17.585], [8.986, 0.584, 22.608], [9.112, 6.086, 20.406], [7.234, 7.243, 22.118], [1.01, 7.343, 15.843], [3.734, 3.252, 23.707], [3.726, 1.996, 22.124], [5.484, 7.208, 24.07], [1.984, 0.587, 22.608], [1.312, 9.002, 19.722], [5.486, 5.834, 22.602], [3.733, 8.501, 23.705], [1.987, 4.402, 24.136], [0.717, 2.488, 16.652], [8.482, 4.322, 16.606], [0.231, 7.242, 22.12], [7.669, 7.646, 19.968], [5.538, -0.72, 18.788], [3.669, 1.836, 19.952], [5.487, 4.4, 24.13], [0.232, 1.993, 22.126], [5.762, 8.274, 20.074], [5.359, 4.976, 14.365], [5.485, 0.585, 22.606], [8.985, 1.957, 24.078], [1.982, 7.209, 24.076], [5.484, 9.649, 24.133], [1.985, 9.651, 24.134], [3.734, -0.53, 22.314], [7.234, 1.993, 22.122], [7.238, 6.213, 18.566], [8.874, 4.972, 18.399], [7.12, 1.943, 19.981], [0.12, 0.084, 20.049], [3.823, 7.046, 19.917], [6.98, 0.879, 18.216], [3.452, 0.395, 15.902], [0.234, 8.498, 23.705], [7.235, 8.497, 23.703], [8.985, 9.647, 24.135], [7.655, 3.695, 19.292], [9.783, 9.33, 17.123], [5.319, 5.776, 20.482], [7.115, 8.234, 14.579], [0.052, 3.944, 18.982], [7.235, -0.532, 22.316], [0.383, 7.198, 19.918], [5.733, 4.78, 18.707], [8.984, 7.206, 24.073], [2.873, 6.467, 16.512], [2.683, 3.174, 18.81], [7.236, 3.251, 23.703], [5.455, 0.64, 20.427], [8.984, 4.4, 24.132], [5.277, 3.062, 19.715], [0.235, 3.249, 23.709], [1.975, 0.855, 20.522], [5.483, 1.96, 24.074], [4.226, 6.03, 18.102], [0.235, -0.534, 22.315], [0.237, 4.715, 22.316], [1.983, 1.96, 24.08], [8.986, 5.834, 22.603], [3.726, 7.245, 22.12], [8.795, 0.858, 20.49], [3.734, 4.719, 22.315], [7.729, 1.691, 11.835], [3.643, 5.152, 15.301], [8.808, 7.42, 15.437], [9.416, 8.715, 20.169], [1.303, 3.604, 17.903], [-0.172, 1.593, 17.207], [7.505, 9.033, 18.361], [0.143, 1.083, 18.412], [7.506, -0.56, 15.782], [3.146, 0.217, 17.245], [2.341, 8.9, 18.676], [9.961, 6.746, 18.04], [10.055, 7.718, 16.529], [4.31, 9.386, 15.481], [1.55, 5.02, 17.091], [8.189, -0.159, 17.205], [5.167, 9.03, 16.908], [5.093, 5.256, 12.434], [3.346, 8.036, 15.27], [3.987, 0.792, 18.192], [5.437, 9.46, 14.248], [2.172, 7.484, 18.321], [7.529, 8.282, 12.706], [9.133, 1.274, 16.651], [6.101, 4.217, 16.799], [7.253, 4.107, 16.021]]}, "run_times": ["melt and quench of 2 cells with the learned potential PET-MAD, 64 runs (168 atoms): 3,073 to 8,856 s each on 4 vCPUs (AMD EPYC, Intel Xeon).", "r²SCAN relaxation, 128 runs (168 atoms): 133 to 904 s each on 16 vCPUs (AMD EPYC, Intel Xeon).", "HSE06 single point, 4 runs (168 atoms): 426 to 1,150 s each on 16 vCPUs (AMD EPYC, Intel Xeon)."]}